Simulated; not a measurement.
{"formula": "ScHfNiRh", "space_group": "F-43m", "property": "plasma frequency and Fermi velocity", "method": {"name": "r²SCAN", "program": "The DFT code and BoltzTraP2 26.3.1", "known_error": "In our tests on 28 metals, its plasma frequencies missed the measured ones by 13% in the median and were mostly too high, most of all in the magnets Fe and FeSn, at 1.7 and 2.6 times the measured."}, "notes": ["BoltzTraP2 interpolated the bands from 120 irreducible k-points. The sums over the Fermi surface are at 300 K, without spin–orbit coupling. The plasma frequency is Drude's, unscreened. All electrons are taken to have one mean free path λ, which isn't calculated. Correlations that make electrons heavier are left out."], "values": {"plasma_frequency_eV": 5.78, "rms_fermi_velocity_1e5_m_per_s": 5.23, "resistivity_times_mean_free_path_1e-16_ohm_m2": 8.02}, "structure": {"cell": {"a": 6.402}, "sites": [["Sc", "4a", 0, 0, 0], ["Hf", "4b", 0.5, 0.5, 0.5], ["Ni", "4c", 0.25, 0.25, 0.25], ["Rh", "4d", 0.75, 0.75, 0.75]], "relaxed_in": "r²SCAN", "starting_structure": "a calculated one from the Alexandria database"}, "ground_state": {"method": "r²SCAN", "program": "dft", "energy_above_hull_meV_per_atom": 97, "magnetic_order": "none"}, "notes_on_the_results": {"notes": ["On their own k-mesh, these sums have 0.77 states per eV and atom at the Fermi level."]}, "run_times": {"this_property": ["r²SCAN single point with band energies, 3 runs (4 atoms, 9×9×9 k-mesh): from 7 s (bands at 47 k-points) to 18 s (bands at 320 k-points) on 4 vCPUs, summing to 37 s.", "BoltzTraP2, band interpolation and Boltzmann transport, 2 runs (4 atoms, 5 bands): 8 s (47 irreducible k-points) and 8 s (120 irreducible k-points) on 4 vCPUs (Intel Xeon).", "Together these used 3.5 vCPU-minutes."]}}